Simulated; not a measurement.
{"formula": "NiPt4Cu", "space_group": "P4/mmm", "property": "magnetic ground state among collinear orders", "method": {"name": "r²SCAN", "program": "dft", "known_error": "On metals of V to Ni other than oxides and halides in our tests, it told rightly whether a magnet has a net moment or is an antiferromagnet in 82 of 96, made strong magnets' net moments 14% too large on average, and gave moments to 13 of 22 that have no magnetic order. Its competing phases and elements may have used any of our builds. Put on one zero, their energies agreed within 0.13 meV per atom in nine of ten, but about one magnetic run in fifty ended in another state."}, "notes": ["The moments are spins alone, and a site's is that within a sphere whose radius is about 0.4 of its atom's shortest bond.", "A label such as Pt1 counts that element's sites, in the structure's order.", "The values with spin–orbit coupling rest on a further run, with no atom moved and the spins started along c. All the others leave it out.", "Moments that are too large can reverse the polarisation's sign, as they do in iron.", "In our tests r²SCAN made most magnetic metals' net moments too large, a few by over half. A weak moment can be several times too large, and even a large one may not be real."], "caution": "Some of these results are doubtful; see the notes after them.", "structure": {"cell": {"a": 2.741, "c": 11.15}, "sites": [["Ni", "1a", 0, 0, 0], ["Pt", "2g", 0, 0, 0.3392], ["Pt", "2h", 0.5, 0.5, 0.1551], ["Cu", "1d", 0.5, 0.5, 0.5]], "relaxed_in": "r²SCAN", "starting_structure": "a calculated one from the Alexandria database"}, "values": {"magnetic_order": "ferromagnetic", "kind_of_order_is_decided_in_this_method": true, "net_moment_μB_per_formula_unit": 1.92, "magnetisation_T": 0.27, "site_moments_μB": {"Ni": 1.09, "Pt1": 0.12, "Pt2": 0.33, "Cu": 0.03}, "spin_polarisation_at_fermi_level_percent": -23, "with_spin_orbit": {"sizes_of_spin_moments_μB": {"Ni": 1.05, "Pt": {"from": 0.1, "to": 0.3}}, "net_spin_moment_μB_per_formula_unit": 1.79}, "without_it_on_the_same_k_points": {"sizes_of_spin_moments_μB": {"Ni": 1.09, "Pt": {"from": 0.11, "to": 0.33}}, "net_spin_moment_μB_per_formula_unit": 1.92}, "list_of_orders": [{"order": "parallel spins", "energy_meV_per_magnetic_atom": 0}, {"order": "spins opposed in none of the Ni–Ni pairs at 2.74 Å and all at 11.18 Å", "energy_meV_per_magnetic_atom": 10.9}, {"order": "spins opposed in 1/4 of the Ni–Ni pairs at 2.74 Å and all at 11.18 Å", "energy_meV_per_magnetic_atom": 68}, {"order": "spins opposed in 1/4 of the Ni–Ni pairs at 2.74 Å and none at 11.18 Å", "energy_meV_per_magnetic_atom": 72}, {"order": "spins opposed in all of the Ni–Ni pairs at 2.74 Å and none at 11.18 Å", "energy_meV_per_magnetic_atom": 88}]}, "ground_state": {"method": "r²SCAN", "program": "dft", "energy_above_hull_meV_per_atom": 16}, "notes_on_the_results": {"notes": ["By their coarse meshes of k-points, the list's energies can be several meV off.", "The polarisation is averaged over about 0.1 eV, and is negative since it favours the minority spin.", "This is the lowest state found from 11 collinear starts. The list's distances and energies, per Ni, are from rougher runs with fewer k-points, on the structure relaxed from parallel spins. With the two compared states relaxed and with the full k-points, the best other state lies 11.0 meV per Ni higher. The list leaves out further states, from +90 up."]}}